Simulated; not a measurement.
{"formula": "SrNdIO6", "space_group": "P-31c", "property": "refractive index and optical absorption", "method": {"name": "r²SCAN by independent particles, moved to HSE06's gap, without excitons, local fields, phonons or spin–orbit coupling", "program": "our DFT code", "known_error": "We have no test with 4f electrons held in the core, and in our tests on 54 other crystals with direct gaps over 1.2 eV, it missed the refractive index measured below the gap by 3% on average."}, "notes": ["If p, d or f levels of I form a band edge, spin–orbit coupling mixes them, which can brighten a weak or forbidden transition, though not one that parity forbids. The 4f electrons of Nd are held in the core, so every transition from or to them is missing, and the real crystal can absorb light below these onsets.", "The remaining notes are on the crystal's structure and ground state.", "Nd is calculated as trivalent, with its 4f electrons held in the core, so their moment and levels are left out. Its PAW file is pslibrary's, regenerated with an added f projector that was set by agreement with VASP.", "The gap in r²SCAN is usually too narrow, but the 4f levels that are left out, above all Pr's and Tb's, can really lie inside a wide gap, and make the real one narrower still.", "The ground state's values with spin–orbit coupling are our DFT code's without it, plus the changes that VASP finds in r²SCAN, since our DFT code can't add it with our PAW files that hold 4f electrons in the core."], "structure": {"cell": {"a": 5.799, "c": 9.709}, "sites": [["Sr", "2b", 0, 0, 0], ["Nd", "2c", "1/3", "2/3", 0.25], ["I", "2d", "2/3", "1/3", 0.25], ["O", "12i", 0.0628, 0.4008, 0.6402]], "relaxed_in": "r²SCAN", "starting_structure": "a calculated one from the Alexandria database"}, "values": {"refractive_index_at_long_wavelengths": 1.8, "electronic_permittivity": 3.24, "refractive_index_at_589_nm": 1.83, "refractive_index_at_589_nm_by_polarisation": {"across c": 1.86, "along c": 1.76}, "birefringence_at_long_wavelengths": 0.088, "birefringence_at_589_nm": 0.092, "abbe_number": 43, "onset_of_direct_absorption_at_1_per_μm_eV": 4.98, "onset_above_band_gap_eV": 0.49, "onset_of_direct_absorption_at_10_per_μm_eV": 5.38, "direct_absorption_at_589_nm_per_μm": 0, "efficiency_of_an_ideal_solar_cell_0.5_μm_thick_by_direct_absorption_percent": 0.0}, "ground_state": {"method": "r²SCAN", "program": "our DFT code", "energy_above_hull_meV_per_atom": 64, "magnetic_order_without_4f_moments": "none"}, "notes_on_the_results": {"notes": ["Every transition is moved up by 1.15 eV, which makes the least direct gap 4.50 eV, as in HSE06. That is also its band gap.", "The transition across r²SCAN's least direct gap, at Γ, is weak: its Kane energy 2|p|²/m is 0.06 eV, as a mean over polarisations (0.00 across c and 0.17 along c). The first transition at that point whose mean Kane energy is 1 eV or more lies 0.75 eV higher.", "Direct absorption that is under 1 per μm, but can still matter in a thick piece, begins at the least direct gap of 4.50 eV.", "The polarisations' onsets lie close together: their spread, from where one reaches 1 per μm to where all do, is 0.07 eV.", "Up to 11 eV, the mean ε₂, smoothed by 0.1 eV, has peaks of 1.7 at 6.0 eV and 9.3 at 10.7 eV.", "The onsets share the error of HSE06's gap. In our tests on crystals other than halides to which it gave 4 to 6 eV, HSE06 missed 14 measured band gaps by 0.4 eV on average, nearly always too narrow, and 28 edges of absorption by as much, either way."]}, "run_times": {"this_property": ["Our DFT code, HSE06 single point with band energies (18 atoms, 32 k-points, bands at 2 k-points): 68 s on 16 vCPUs (Intel Xeon).", "Our DFT code, r²SCAN single point with independent-particle optics (18 atoms, 75 k-points, 153 bands, k·p interpolation between the k-points): 67 s on 4 vCPUs (Intel Xeon).", "Our DFT code, r²SCAN single point with independent-particle optics (18 atoms, 75 k-points, 1 k-point for the optics, 50 empty bands): 28 s on 4 vCPUs (Intel Xeon).", "Together these used 24 vCPU-minutes."]}}